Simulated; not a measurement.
{"formula": "SrNiRhAs2", "space_group": "I-4m2", "property": "plasma frequency and Fermi velocity", "method": {"name": "r²SCAN", "program": "The DFT code and BoltzTraP2 26.3.1", "known_error": "In our tests on 28 metals, its plasma frequencies missed the measured ones by 13% in the median and were mostly too high, most of all in the magnets Fe and FeSn, at 1.7 and 2.6 times the measured."}, "notes": ["BoltzTraP2 interpolated the bands from 1237 irreducible k-points. The sums over the Fermi surface are at 300 K, without spin–orbit coupling. The plasma frequency is Drude's, unscreened. All electrons are taken to have one mean free path λ, which isn't calculated. Correlations that make electrons heavier are left out."], "caution": "The crystal's structure or ground state is in some doubt; see the notes after the results.", "structure": {"cell": {"a": 4.106, "c": 11.486}, "sites": [["Sr", "2a", 0, 0, 0], ["Ni", "2c", 0, 0.5, 0.25], ["Rh", "2d", 0, 0.5, 0.75], ["As", "4e", 0, 0, 0.3582]], "relaxed_in": "r²SCAN", "starting_structure": "a calculated one from the Open Quantum Materials Database"}, "values": {"plasma_frequency_eV": 4.2, "rms_fermi_velocity_1e5_m_per_s": 4.22, "resistivity_times_mean_free_path_1e-16_ohm_m2": 12.3, "lowest_plasma_frequency_eV": 3.03, "highest_plasma_frequency_eV": 4.68, "resistivity_times_mean_free_path_along_best_axis_1e-16_ohm_m2": 9.67, "resistivity_times_mean_free_path_along_worst_axis_1e-16_ohm_m2": 26.7}, "ground_state": {"method": "r²SCAN", "program": "dft", "energy_above_hull_meV_per_atom": 44, "magnetic_order": "none"}, "notes_on_the_results": {"notes": ["The plasma frequency is 4.68 eV in the ab plane and 3.03 along c, with a root mean square of 4.20. On their own k-mesh, these sums have 0.73 states per eV and atom at the Fermi level.", "The resistivity times λ is 9.67 × 10⁻¹⁶ Ω m² in the ab plane and 26.7 along c, with a harmonic mean of 12.3.", "The remaining notes are on the crystal's structure and ground state.", "Another structure of this formula, one built by analogy with a form of LaNiRhAs₂, in space group P4/nmm, lies 38 meV per atom below the crystal."]}, "run_times": {"this_property": ["r²SCAN single point with band energies, 5 runs (5 atoms, 512 k-points): from 14 s (bands at 87 k-points) to 43 s (bands at 320 k-points) on 4 vCPUs (Intel Xeon), summing to 2.6 min.", "r²SCAN single point with band energies, 2 runs (5 atoms, 512 k-points): 11 s (bands at 525 k-points) and 35 s (bands at 1,237 k-points) on 16 vCPUs.", "BoltzTraP2, band interpolation and Boltzmann transport, 4 runs (5 atoms, 5 bands): from 5 s (87 irreducible k-points) to 12 s (1,237 irreducible k-points) on 4 vCPUs (AMD EPYC), summing to 29 s.", "Together these used 25 vCPU-minutes."]}}